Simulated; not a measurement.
{"formula": "Nb2RhSi2", "space_group": "P4/mbm", "property": "orbital make-up of the electronic states", "method": {"name": "r²SCAN, with Löwdin's projections of the states", "program": "our DFT code", "known_error": "In our tests on 61 crystals, our DFT code and VASP agreed within 0.05 eV on a centre and 1 point on a share nine times in ten, but another choice of orbitals often changes a share by 10 to 60% of itself, and typically moves a centre by 0.1 eV, or by 0.3 for an early metal's d and 0.7 for a metal's p."}, "notes": ["Our DFT code projects the states on free atoms' orbitals, made orthogonal by Löwdin's method, and our own script averages over energy, so counts and shares are approximate.", "A shell's centre is the mean energy of the middle 80% of its filled states, over all its element's atoms, and its marks are the means around their 10% and 90% points. Its count includes its share of the bonds, so a formally empty shell has one too.", "Energies are from the Fermi level, and states are counted down to −12 eV, or −17 for Nb 4d and Si 3p. A shell may have gaps between its marks, so its centre is a mean and needn't be a level. Weight in a distant band can pull a mark far out, and the centre too.", "Densities of states are of both spins, and are converged to about 5%, except beside narrow peaks and in dips. Those at the Fermi level are averaged over about 0.1 eV, so beside a steep edge they take in its tail.", "The rest of the states lies in shells that aren't named, such as most elements' outer s, or in no orbital, as between the atoms. Most metals' empty p shells aren't projected on, so their neighbours' counts and shares take in part of that weight."], "values": {"filled_shells": {"Nb 4d": {"electrons_per_atom": 4.4, "centre_eV": -2.73, "lower_mark_eV": -6.6, "upper_mark_eV": -0.4}, "Rh 4d": {"electrons_per_atom": 8.3, "centre_eV": -3.17, "lower_mark_eV": -5.3, "upper_mark_eV": -1.0}, "Si 3p": {"electrons_per_atom": 2.7, "centre_eV": -4.29, "lower_mark_eV": -7.4, "upper_mark_eV": -1.9}}, "states_at_the_fermi_level_per_eV_per_atom": 0.61, "mean_states_per_eV_per_atom_in_ranges_from_the_fermi_level": {"−1.5 to 0 eV": 0.64, "−0.3 to 0 eV": 0.67, "0 to 0.3 eV": 0.39, "0 to 1.5 eV": 0.56}, "shares_at_the_fermi_level_percent": {"Nb 4d": 71, "Rh 4d": 21, "Si 3p": 3, "the rest": 5}, "states_at_the_fermi_level_per_eV_per_atom_of_its_element": {"Nb 4d": 1.08, "Rh 4d": 0.64, "Si 3p": 0.046}}, "structure": {"cell": {"a": 6.279, "c": 3.782}, "sites": [["Nb", "4g", 0.1703, 0.6703, 0], ["Rh", "2b", 0, 0, 0.5], ["Si", "4h", 0.3671, 0.8671, 0.5]], "relaxed_in": "r²SCAN", "starting_structure": "a calculated one from the Alexandria database"}, "ground_state": {"method": "r²SCAN", "program": "our DFT code", "energy_above_hull_meV_per_atom": 94, "magnetic_order": "none"}, "notes_on_the_results": {"notes": ["Within 1.5 eV of the Fermi level the density of states, per eV and atom and averaged over about 0.1 eV, is highest (0.91) at +0.70 eV. Within 1.5 eV of the Fermi level it is lowest (0.32) at the lower end of that range."]}, "run_times": {"this_property": ["Our DFT code, r²SCAN single point with density of states (10 atoms, 324 k-points, 2,057-point k-mesh for the density of states): 17 s on 16 vCPUs (Intel Xeon)."]}}